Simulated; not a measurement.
{"material": "amorphous Sc₃₆Al₃₅Hf₂₉ oxide", "nominal_atomic_percent": {"Al": 13.23, "Hf": 10.96, "O": 62.19, "Sc": 13.61}, "how_its_cells_were_made": "The learned potential PET-MAD-S 1.6 cooled 6 melts of about 100 atoms (starting temperature 3700 to 4400 K) at 82 to 96 K/ps, with its pressure corrected to DFT's, to 45% of their starting temperature, and then to 300 K in a few ps. VASP, in r²SCAN+rVV10 without spin, then relaxed each glass's atoms and volume at 0 K. Springs kept the hot anions from pairing. So fast a quench leaves more disorder than a real glass has, and the composition may really crystallise or unmix.", "cell": "Number 2 of 6. One cell's values scatter about the glass's.", "atoms_in_the_cell": {"Al": 14, "Hf": 11, "O": 64, "Sc": 14}, "structure": {"method": "A learned potential's quench, last relaxed in r²SCAN+rVV10 by our DFT code.", "cubic_cell_side_angstrom": 10.758, "positions_angstrom": {"Al": [[4.04, 4.02, 7.48], [3.63, 2.37, 5.49], [8.81, 3.94, 7.41], [3.5, 7.3, 0.03], [2.03, 10.3, 6.28], [0.5, 6.76, 9.77], [9.99, 0.49, 0.96], [5.77, 8.6, 2.36], [7.33, 9.45, 0.21], [5.83, 6.24, 4.07], [8.64, 6.92, 1.51], [8.48, 6.84, 9.11], [7.32, 4.44, 2.32], [1.77, 9.83, 9.59]], "Hf": [[6.29, 6.13, 7.38], [6.74, 9.32, 8.07], [3.3, 7.51, 7.55], [9.57, 4.16, 0.01], [10.54, 10.75, 3.83], [4.72, 3.13, 2.62], [8.31, 7.73, 5.01], [3.73, 2.15, 10.36], [9.84, 1.5, 9.02], [2.79, 5.11, 4.54], [1.2, 3.23, 2.26]], "O": [[1.25, 9.69, 7.78], [1.34, 1.43, 3.11], [6.33, 0.12, 6.88], [4.7, 2.46, 6.84], [6.79, 2.77, 2.62], [2.9, 4.2, 2.65], [6.88, 5.99, 5.45], [10.05, 7.53, 2.32], [8.28, 8.69, 9.49], [8.38, 5.74, 2.9], [3.43, 9.2, 6.23], [2.07, 6.82, 5.92], [4.38, 3.8, 4.57], [2.94, 0.34, 9.94], [8.85, 0.04, 7.89], [0.08, 0.03, 9.98], [4.77, 3.66, 0.65], [4.27, 1.32, 4.17], [5.5, 1.64, 9.63], [2.01, 3.13, 0.45], [10.38, 4.28, 6.71], [5.77, 5.12, 2.73], [4.1, 5.92, 9.95], [3.22, 3.5, 8.91], [9.96, 6.69, 5.22], [8.33, 0.1, 0.48], [1.86, 6.62, 0.42], [1.8, 6.45, 8.46], [2.58, 3.83, 6.22], [7.35, 8.05, 1.3], [7.62, 4.52, 0.6], [4.39, 9.4, 3.58], [0.07, 10.03, 1.93], [0.3, 4.93, 9.71], [5.34, 7.99, 7.53], [7.85, 8.07, 6.89], [6.58, 7.88, 3.78], [5.84, 4.24, 8.28], [1.65, 6.91, 3.28], [8.75, 3.23, 9.07], [3.22, 8.57, 9.53], [8.28, 5.54, 7.78], [4.16, 6.62, 4.34], [10.12, 2.2, 0.3], [5.96, 9.65, 9.83], [10.13, 7.23, 8.34], [7.94, 2.57, 6.69], [0.59, 8.5, 10.2], [0.47, 2.04, 7.93], [0.89, 4.25, 4.2], [4.0, 1.34, 1.56], [6.99, 0.35, 4.29], [10.45, 4.48, 1.82], [4.64, 7.99, 1.14], [6.09, 10.19, 1.58], [6.74, 6.59, 9.37], [2.33, 1.24, 5.99], [2.62, 9.56, 1.46], [9.16, 9.56, 4.8], [1.53, 9.83, 4.55], [10.16, 1.32, 5.33], [9.33, 6.41, 10.67], [4.25, 5.75, 7.05], [9.33, 1.14, 2.63]], "Sc": [[5.27, 10.54, 5.02], [0.33, 6.12, 6.87], [7.39, 0.88, 2.36], [0.74, 2.69, 6.1], [5.84, 4.94, 10.24], [10.07, 9.26, 8.64], [8.3, 0.72, 5.88], [10.56, 5.89, 3.43], [2.95, 0.18, 2.88], [2.3, 4.8, 10.08], [4.35, 10.0, 0.27], [1.02, 8.24, 1.59], [6.27, 2.14, 7.93], [2.84, 8.14, 4.39]]}}, "density": {"method": "The volume that VASP's r²SCAN+rVV10 gave after the learned potential's quench.", "known_error": "It was 4% from the measured density (root mean square) in 45 oxide glasses and dense films.", "g_per_cm3": 5.33}, "thermal_conductivity": {"method": "Calculated by the harmonic theory of Allen and Feldman, in r²SCAN+rVV10 without spin, by our plane-wave PAW DFT code. That relaxed the cell's atoms again at its volume, to 0.003 eV/Å, and found its force constants by perturbation theory, at 500 eV and Γ. They were interpolated to 4×4×4 wavevectors, with the long-ranged forces of the Born charges. A mode's diffusivity sums its couplings to the others by the heat flux, and we gave that sum's delta function a Gaussian's standard deviation of 1.2 meV, which is four spacings of the lower half of the modes. The modes have Bose–Einstein statistics, and the structure is frozen at every temperature. Anharmonicity, the long free paths of sound waves, any electrons' heat and a film's interfaces are left out.", "known_error": "It usually reads low, and it failed its check on films. For about 55 bulk oxide glasses at room temperature, it gave a median 0.8 of the measured value, and 0.65 to 1.1 for eight in ten. About a quarter of those were measured as diffusivities, which we multiplied by our own heat capacities. For 19 oxide and nitride films the median was 0.8 too, but that range was 0.5 to 1.6, and it predicted the changes between one laboratory's films no better than assuming none. In–Zn and In–Ga–Zn oxides read 0.45 to 0.75, and no oxide of Hf or Zr could be checked. Other temperatures are nearly unchecked, and the cold values can be much lower still, as Si₃N₄'s was at 100 K.", "at_300_k_w_per_m_k": 0.959, "along_x_y_and_z_at_300_k_w_per_m_k": [1.01, 0.958, 0.911], "by_temperature_w_per_m_k": {"100 K": 0.405, "150 K": 0.611, "200 K": 0.766, "250 K": 0.878, "300 K": 0.959, "400 K": 1.06, "500 K": 1.12, "600 K": 1.15}}, "dielectric_response": {"method": "Perturbation theory in r²SCAN+rVV10 by our DFT code, on a shifted 2×2×2 mesh, with the ions' part from the harmonic modes at Γ. One soft mode can dominate that part in a cell.", "known_error": "These weren't themselves checked against measurements. In 356 oxide cells both constants were a median 2% above those of a method in VASP, whose static constant erred by about 25% against measured oxides. That one was 1.6 to 1.8 times too high for five of nine films with much La or Zr, and only 0.4 to 0.6 of the four highest measured constants, those of Nb₂O₅, SrTa₂O₆, LaLuO₃ and a bismuth borate.", "electronic_dielectric_constant": 3.73, "static_dielectric_constant": 14.4, "mean_born_charges_e": {"Al": 2.87, "Hf": 4.69, "O": -2.25, "Sc": 3.73}}, "run_times": ["r²SCAN+rVV10 relaxation, perturbation theory with a field and Allen–Feldman sums in our DFT code (103 atoms): 533 s on 16 vCPUs (AMD EPYC)."]}